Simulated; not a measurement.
{"formula": "Mg30CdZnO32", "space_group": "P4/mmm", "property": "effective masses", "method": {"name": "r²SCAN without spin–orbit coupling or phonons, as the bare bands' conductivity masses, averaged over each edge's carriers at 300 K", "program": "The DFT code and BoltzTraP2 26.3.1", "known_error": "In our tests against HSE06 with spin–orbit coupling, r²SCAN's mean masses were 8% off for the electrons of 12 semiconductors and 13% off for the holes of nine, which were mostly too light."}, "notes": ["A carrier's mass is the harmonic mean over directions.", "The distance to the next band is the least at one k-point, among the states within 0.1 eV of the edge.", "The calculated cell is nearly 32 copies of a smaller one. That folds the bands, so the next band can be the same one, brought from another wavevector.", "The remaining notes are on the crystal's structure and ground state.", "The gap in r²SCAN is typically 20 to 30% too narrow, by our tests."], "values": {"electron_mass_mₑ": 0.39, "electron_masses_by_direction_mₑ": {"in the ab plane": 0.4, "along c": 0.38}, "electron_density_of_states_mass_mₑ": 0.39, "effective_density_of_conduction_states_at_300_K_per_cm3": 6e+18, "distance_to_the_next_conduction_band_eV": 2.23, "hole_mass_mₑ": 1.7, "hole_masses_by_direction_mₑ": {"in the ab plane": 12, "along c": 0.64}, "hole_density_of_states_mass_mₑ": 3.4, "effective_density_of_valence_states_at_300_K_per_cm3": 1.6e+20, "distance_to_the_next_valence_band_eV": 0.42}, "structure": {"cell": {"a": 8.461, "c": 8.45}, "sites": [["Mg", "1a", 0, 0, 0], ["Mg", "1b", 0, 0, 0.5], ["Mg", "2e", 0, 0.5, 0.5], ["Mg", "2f", 0, 0.5, 0], ["Mg", "4j", 0.2477, 0.2477, 0], ["Mg", "4k", 0.2499, 0.2499, 0.5], ["Mg", "8s", 0.2498, 0, 0.2503], ["Mg", "8t", 0.2473, 0.5, 0.2526], ["Cd", "1c", 0.5, 0.5, 0], ["Zn", "1d", 0.5, 0.5, 0.5], ["O", "2g", 0, 0, 0.2503], ["O", "2h", 0.5, 0.5, 0.2629], ["O", "4i", 0, 0.5, 0.2514], ["O", "4l", 0.2481, 0, 0], ["O", "4m", 0.2491, 0, 0.5], ["O", "4n", 0.2368, 0.5, 0], ["O", "4o", 0.2441, 0.5, 0.5], ["O", "8r", 0.2505, 0.2505, 0.2498]], "relaxed_in": "r²SCAN", "starting_structure": "a calculated one from the Materials Project"}, "ground_state": {"method": "r²SCAN", "program": "dft", "energy_above_hull_meV_per_atom": 17, "magnetic_order": "none"}, "run_times": {"this_property": ["r²SCAN single point with band energies, 5 runs (64 atoms, 3×3×3 k-mesh): from 20 s (bands at 18 k-points) to 2.4 min (bands at 320 k-points) on 16 vCPUs (AMD EPYC), summing to 7.3 min.", "BoltzTraP2, band interpolation and Boltzmann transport (64 atoms, 3 bands, 332 irreducible k-points): 3 s on 4 vCPUs (AMD EPYC).", "Together these used 2.0 vCPU-hours."]}}